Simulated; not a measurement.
{"formula": "Sr6ZnBi2", "space_group": "P-62m", "property": "magnetic ground state among collinear orders", "method": {"name": "r²SCAN+rVV10", "program": "dft", "known_error": "On metals with no moment on V to Ni or in an f shell in our tests, it told rightly whether a magnet has a net moment or is an antiferromagnet in 4 of 7, gave moments to 7 of 18 that have no magnetic order, and made weak magnets' moments several times too large. Its competing phases and elements may have used any of our builds. Put on one zero, their energies agreed within 0.13 meV per atom in nine of ten, but about one magnetic run in fifty ended in another state."}, "notes": ["The moments are spins alone, and a site's is that within a sphere whose radius is about 0.4 of its atom's shortest bond.", "A label such as Sr1 counts that element's sites, in the structure's order.", "The values with spin–orbit coupling rest on a further run, with no atom moved and the spins started along c. All the others leave it out.", "The polarisation is averaged over about 0.1 eV.", "r²SCAN+rVV10 can give a metal moments that are too large, or that the real one lacks, and can choose the wrong order."], "caution": "Some of these results are doubtful; see the notes after them.", "structure": {"cell": {"a": 8.918, "c": 4.983}, "sites": [["Sr", "3f", 0.4106, 0, 0], ["Sr", "3g", 0.7475, 0, 0.5], ["Zn", "1a", 0, 0, 0], ["Bi", "2d", "1/3", "2/3", 0.5]], "relaxed_in": "r²SCAN+rVV10", "starting_structure": "a calculated one from the Alexandria database"}, "values": {"magnetic_order": "ferromagnetic", "kind_of_order_is_decided_in_this_method": true, "net_moment_μB_per_formula_unit": 0.53, "magnetisation_T": 0.018, "site_moments_μB": {"Sr1": 0.04, "Zn": -0.08}, "spin_polarisation_at_fermi_level_percent": 76, "with_spin_orbit": {"net_spin_moment_μB_per_formula_unit": 0.35}, "without_it_on_the_same_k_points": {"net_spin_moment_μB_per_formula_unit": 0.33}, "list_of_orders": [{"order": "parallel spins", "energy_meV_per_magnetic_atom": 0}, {"order": "no moments", "energy_meV_per_magnetic_atom": 63}]}, "ground_state": {"method": "r²SCAN+rVV10", "program": "dft", "energy_above_hull_meV_per_atom": 43}, "notes_on_the_results": {"notes": ["By their coarse meshes of k-points, the list's energies can be several meV off.", "This is the lowest state found from seven collinear starts. The list's distances and energies, per Zn, are from rougher runs with fewer k-points, on the structure relaxed from parallel spins. With the two compared states relaxed and with the full k-points, the best other state lies 75 meV per Zn higher. Most of the moment lies outside the spheres of the atoms that count as magnetic, so these energies aren't couplings between those atoms' spins.", "Its states at the Fermi level have no value with spin–orbit coupling, since the ground state and the further runs with it and without it don't all have the same net moment, which may or may not be the coupling's doing."]}}